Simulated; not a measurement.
{"material": "amorphous SiO₂/largely crystalline HfO₂ with an oxide layer of 75% Ca and 25% Sr", "family": "dipole layers between amorphous silica and largely crystalline hafnia", "design": {"dopant": "Sr", "codopant": "Ca", "share": 75}, "added_cations_1e14_per_cm2": {"Ca": 5.44, "Sr": 1.81}, "method": "Learned potentials made this structure. NEP89 quenched the two films, and PET-MAD relaxed them, and then, with every mass set to 25 u, melted the middle of the stack at 5000 K, held it at 3200 K for 4.5 ps, cooled it to 1400 K in 9 ps and then to 100 K, and relaxed it. r²SCAN at 500 eV (PAW, Γ point, dipole correction) then relaxed it for up to 12 steps, towards 0.12 eV/Å. Atoms tagged 0 stayed where the potentials put them, and those tagged 2 moved as one body. The undoped stacks' and crystalline oxides' values were calculated beforehand in the DFT code, with the same PAW files. A threshold shift is the vacuum step of a blank, which is the same stack with a layer of HfO₂, less this stack's.", "check_against_measurements": "This method missed its check: for six elements, differences between mean shifts were 0.32 V off, where 0.25 was allowed and predicting no change gives 0.44. That supports a large change's direction, and not its size. The other quantities are unchecked. No measured shift was compared for Ca. Measured with Sr alone, in other stacks: the most negative of five caps of unknown dose (Kirsch et al., Applied Physics Letters, 2008), whose shifts were 0.25 to 0.6 V in size (Sivasubramani et al., VLSI Symposium 2007).", "limits": "There is no silicon channel, gate metal or fixed charge, and the layer was put at the interface by hand. The potentials have no explicit long-range electrostatics. PET-MAD's energies favour large dipoles more than r²SCAN's do, so it probably exaggerates differences between layers. The slab's free faces can set its gap. The melt's height is fixed by an assumed volume for each oxide, which the added thickness mostly repeats.", "note": "This is one small glass. Its step scatters from glass to glass by 0.6 to 1.2 V, depending on the layer, so only the mean of many is a prediction. A state's shares are as the DFT code divides it among the atoms, and another division would give other shares.", "zero_of_the_shifts": "The blank only adds HfO₂ to HfO₂, which should shift nothing, yet its vacuum step lies 0.26 ± 0.05 V from that of the stack with no layer, for an unknown cause. So the zero of these shifts is unsure by about that much, and those from the blank were mostly more negative than the measured ones.", "threshold_shift_of_all_cells_V": {"mean": -0.994, "standard_error": 0.088, "cells": 128, "mean_from_the_stack_with_no_layer": -0.729}, "r2SCAN": {"vacuum_step_hafnia_less_silica_eV": -1.191, "slab_gap_eV": 3.629, "highest_filled_state_shares": {"O": 0.95, "Si": 0.0, "Hf": 0.04, "Sr": 0.0, "Ca": 0.0}, "lowest_empty_state_shares": {"O": 0.39, "Si": 0.0, "Hf": 0.61, "Sr": 0.0, "Ca": 0.0}, "threshold_shift_V": -0.484, "largest_force_left_eV_per_angstrom": 0.069, "dopants": {"Ca": {"effective_coordination_number": 4.77, "oxygen_bond_angstrom": 2.341, "share_of_its_oxygens_on_Si": 0.46, "share_of_its_oxygens_on_Hf": 0.58}, "Sr": {"effective_coordination_number": 5.09, "oxygen_bond_angstrom": 2.493, "share_of_its_oxygens_on_Si": 0.64, "share_of_its_oxygens_on_Hf": 0.45}}, "Si_O_Si_bridges": 43, "oxygens_on_one_Si": 10, "O_O_bonds": 0}, "structure_from_the_learned_potentials": {"cell_angstrom": [10.5, 10.5, 29.0], "elements": "O O O Si O O O Si Si Si O O O O Si O O O O O O O O O O Si Si O O O Si Si O Si O O Si O O O Si Si Si O Si O O Si O O O O O O O O Si O Si O O Si Si O Si O Si Si O Si O O O Hf O O Hf O O Hf O O O Hf O O Hf Hf Hf O O Hf Hf O O O Hf Hf O O O O O O O Hf O Hf Hf Hf O O O O O O O Hf O O Hf O O Hf O Hf O O O Hf Hf O Hf O O O O O O O O Hf Hf O O Sr Ca O Sr O Ca O Ca Ca O Ca O O O Ca", "tags": "1001110110101101100000101001101011100010000010100111001000101100001101112212211111121222211122112122221221111212122211112211211111112121122221211111111111111111", "positions_angstrom": [[10.024, 9.898, 15.143], [8.244, 7.063, 5.376], [1.873, 1.411, 7.195], [0.092, 5.893, 13.795], [1.026, 5.418, 12.534], [2.406, 6.155, 10.367], [1.326, 9.439, 7.464], [6.87, 6.57, 10.934], [0.157, 3.065, 9.64], [7.905, 9.722, 8.671], [5.307, 3.343, 13.124], [9.821, 8.393, 6.654], [8.04, 7.184, 11.863], [1.546, 2.556, 13.546], [4.308, 3.884, 6.584], [2.313, 9.615, 9.868], [4.226, 3.769, 10.699], [9.495, 9.501, 9.001], [7.973, 9.884, 5.46], [5.726, 4.216, 5.861], [7.394, 2.097, 5.728], [3.8, 10.243, 7.689], [0.341, 0.389, 12.805], [7.485, 3.846, 7.777], [7.448, 5.918, 9.57], [7.238, 3.66, 6.165], [0.405, 1.994, 6.944], [0.007, 2.474, 11.173], [6.235, 5.267, 11.73], [1.698, 5.361, 7.931], [5.877, 9.367, 11.064], [2.68, 9.256, 8.312], [1.773, 3.456, 9.479], [3.077, 10.409, 11.086], [8.768, 1.529, 14.105], [7.784, 0.582, 7.79], [1.443, 4.853, 6.4], [3.001, 4.612, 5.89], [3.743, 5.39, 12.613], [8.394, 4.509, 5.386], [8.338, 4.94, 8.635], [3.43, 1.327, 7.585], [1.965, 6.646, 8.87], [0.536, 7.417, 8.927], [8.538, 7.987, 13.214], [4.382, 4.26, 8.188], [9.475, 4.23, 9.619], [0.031, 8.687, 8.057], [7.431, 8.528, 7.633], [4.638, 10.301, 10.567], [2.318, 1.373, 11.204], [5.957, 9.493, 12.651], [0.649, 3.451, 6.308], [0.347, 5.81, 5.597], [7.108, 9.772, 10.06], [4.195, 2.248, 6.497], [9.213, 5.822, 5.912], [9.158, 5.789, 7.539], [4.86, 4.4, 12.002], [9.852, 1.128, 6.064], [3.065, 9.985, 12.612], [1.111, 1.757, 12.248], [8.248, 0.815, 6.237], [3.086, 7.684, 8.251], [8.273, 8.459, 6.217], [10.147, 2.132, 8.34], [2.376, 6.155, 12.014], [3.442, 3.441, 9.351], [3.798, 1.894, 9.057], [9.53, 0.164, 13.796], [2.565, 7.522, 12.758], [5.71, 7.701, 10.767], [9.188, 0.987, 21.348], [5.264, 9.824, 22.049], [5.275, 6.114, 15.462], [3.99, 2.681, 23.247], [5.463, 6.144, 21.736], [9.676, 7.721, 17.682], [6.15, 1.11, 15.964], [2.406, 4.027, 19.608], [10.093, 5.744, 19.519], [9.544, 7.877, 20.894], [1.522, 0.395, 16.691], [2.884, 7.707, 22.993], [1.347, 8.182, 16.498], [1.096, 4.357, 21.554], [5.357, 2.611, 21.706], [7.817, 0.944, 22.885], [0.426, 6.353, 21.536], [10.178, 10.205, 19.321], [7.593, 9.357, 19.718], [8.2, 0.705, 19.174], [2.643, 4.36, 22.856], [3.444, 9.662, 23.442], [8.982, 3.739, 21.034], [7.266, 6.766, 20.757], [0.025, 2.555, 21.813], [3.042, 0.572, 19.459], [6.063, 8.092, 22.538], [6.912, 5.932, 23.234], [3.85, 4.264, 21.211], [6.378, 4.33, 21.329], [3.93, 7.645, 17.544], [8.778, 9.465, 22.847], [1.189, 8.302, 22.084], [0.584, 6.125, 17.228], [1.398, 2.365, 20.014], [3.007, 9.337, 16.762], [8.148, 7.554, 19.07], [8.039, 7.566, 22.408], [6.807, 7.736, 17.485], [9.186, 2.614, 23.366], [4.015, 0.36, 17.713], [1.512, 2.69, 23.419], [1.614, 6.116, 23.297], [1.168, 0.698, 21.878], [2.074, 9.332, 18.875], [5.496, 6.188, 17.661], [9.613, 4.81, 17.048], [8.568, 0.016, 17.288], [10.275, 9.794, 21.285], [3.917, 7.734, 21.335], [4.38, 9.608, 19.966], [5.096, 2.064, 17.412], [6.201, 0.001, 23.624], [5.239, 4.163, 15.148], [4.844, 6.258, 19.554], [3.774, 2.551, 19.062], [0.856, 5.84, 15.23], [3.337, 7.776, 19.467], [8.849, 4.316, 18.963], [10.108, 7.47, 13.492], [7.95, 4.258, 22.732], [3.911, 2.673, 15.644], [6.481, 0.883, 21.32], [2.039, 6.32, 20.055], [7.38, 5.525, 18.383], [6.711, 2.697, 23.215], [9.342, 5.99, 22.744], [3.867, 0.885, 21.371], [4.068, 5.972, 23.255], [10.481, 9.666, 17.247], [2.743, 1.08, 23.017], [1.902, 4.671, 17.782], [7.579, 7.736, 14.477], [4.643, 0.877, 13.87], [8.029, 5.864, 15.714], [3.923, 9.303, 15.074], [8.115, 3.419, 12.802], [8.68, 9.576, 12.928], [1.489, 9.018, 13.902], [5.331, 4.156, 17.224], [8.184, 2.146, 16.238], [4.714, 7.765, 13.631], [7.139, 3.852, 15.125], [6.985, 9.439, 16.026], [9.166, 2.428, 18.452], [6.601, 1.814, 18.672], [9.235, 5.076, 13.883], [1.707, 2.678, 15.769]]}, "structure_after_r2SCAN": {"cell_angstrom": [10.5, 10.5, 29.0], "elements": "O O O Si O O O Si Si Si O O O O Si O O O O O O O O O O Si Si O O O Si Si O Si O O Si O O O Si Si Si O Si O O Si O O O O O O O O Si O Si O O Si Si O Si O Si Si O Si O O O Hf O O Hf O O Hf O O O Hf O O Hf Hf Hf O O Hf Hf O O O Hf Hf O O O O O O O Hf O Hf Hf Hf O O O O O O O Hf O O Hf O O Hf O Hf O O O Hf Hf O Hf O O O O O O O O Hf Hf O O Sr Ca O Sr O Ca O Ca Ca O Ca O O O Ca", "tags": "1001110110101101100000101001101011100010000010100111001000101100001101112212211111121222211122112122221221111212122211112211211111112121122221211111111111111111", "positions_angstrom": [[9.934, 9.822, 14.884], [8.244, 7.063, 5.376], [1.873, 1.411, 7.195], [0.176, 5.703, 13.635], [1.102, 5.286, 12.353], [2.494, 6.126, 10.315], [1.326, 9.439, 7.464], [6.865, 6.536, 10.854], [0.151, 3.074, 9.62], [7.905, 9.722, 8.671], [5.388, 3.23, 12.95], [9.821, 8.393, 6.654], [8.138, 7.022, 11.692], [1.425, 2.563, 13.506], [4.308, 3.884, 6.584], [2.317, 9.628, 9.864], [4.184, 3.775, 10.653], [9.495, 9.501, 9.001], [7.973, 9.884, 5.46], [5.726, 4.216, 5.861], [7.394, 2.097, 5.728], [3.8, 10.243, 7.689], [0.354, 0.343, 12.633], [7.485, 3.846, 7.777], [7.365, 5.92, 9.454], [7.238, 3.66, 6.165], [0.405, 1.994, 6.944], [0.003, 2.455, 11.123], [6.235, 5.237, 11.638], [1.698, 5.361, 7.931], [5.9, 9.369, 11.061], [2.68, 9.256, 8.312], [1.757, 3.453, 9.439], [3.081, 10.4, 11.094], [8.603, 1.348, 13.738], [7.784, 0.582, 7.79], [1.443, 4.853, 6.4], [3.001, 4.612, 5.89], [3.798, 5.319, 12.607], [8.394, 4.509, 5.386], [8.338, 4.94, 8.635], [3.43, 1.327, 7.585], [1.965, 6.646, 8.87], [0.536, 7.417, 8.927], [8.639, 7.828, 13.031], [4.382, 4.26, 8.188], [9.458, 4.237, 9.627], [0.031, 8.687, 8.057], [7.431, 8.528, 7.633], [4.646, 10.296, 10.587], [2.376, 1.387, 11.228], [6.043, 9.499, 12.632], [0.649, 3.451, 6.308], [0.347, 5.81, 5.597], [7.103, 9.8, 10.046], [4.195, 2.248, 6.497], [9.213, 5.822, 5.912], [9.158, 5.789, 7.539], [4.89, 4.349, 11.928], [9.852, 1.128, 6.064], [3.056, 9.926, 12.605], [1.102, 1.749, 12.199], [8.248, 0.815, 6.237], [3.086, 7.684, 8.251], [8.273, 8.459, 6.217], [10.147, 2.132, 8.34], [2.449, 6.083, 11.958], [3.418, 3.44, 9.316], [3.798, 1.894, 9.057], [9.48, 0.046, 13.504], [2.61, 7.446, 12.705], [5.734, 7.704, 10.774], [9.241, 0.856, 21.027], [5.317, 9.693, 21.728], [5.398, 6.043, 15.232], [4.043, 2.55, 22.925], [5.516, 6.014, 21.415], [9.776, 7.589, 17.415], [6.206, 1.069, 15.766], [2.455, 3.899, 19.324], [10.169, 5.569, 19.222], [9.622, 7.736, 20.569], [1.543, 0.274, 16.355], [2.937, 7.576, 22.672], [1.397, 8.121, 16.097], [1.149, 4.226, 21.232], [5.41, 2.48, 21.385], [7.87, 0.814, 22.563], [0.479, 6.223, 21.215], [10.25, 10.097, 19.004], [7.705, 9.257, 19.559], [8.245, 0.6, 18.897], [2.696, 4.229, 22.534], [3.498, 9.531, 23.12], [9.031, 3.595, 20.706], [7.34, 6.619, 20.43], [0.078, 2.425, 21.492], [3.052, 0.466, 19.17], [6.116, 7.962, 22.217], [6.965, 5.801, 22.912], [3.903, 4.134, 20.889], [6.431, 4.199, 21.008], [3.914, 7.483, 17.233], [8.831, 9.335, 22.525], [1.242, 8.171, 21.762], [0.678, 6.0, 17.009], [1.442, 2.223, 19.696], [3.068, 9.244, 16.488], [8.211, 7.481, 18.788], [8.092, 7.435, 22.086], [6.812, 7.734, 17.303], [9.239, 2.484, 23.045], [4.013, 0.318, 17.425], [1.566, 2.559, 23.097], [1.667, 5.985, 22.976], [1.221, 0.568, 21.557], [2.116, 9.205, 18.534], [5.56, 6.13, 17.396], [9.728, 4.688, 16.778], [8.544, -0.143, 17.042], [10.328, 9.664, 20.964], [3.97, 7.604, 21.014], [4.402, 9.478, 19.632], [5.151, 2.003, 17.2], [6.254, -0.129, 23.303], [5.292, 4.091, 14.957], [4.895, 6.15, 19.267], [3.829, 2.438, 18.829], [0.999, 5.649, 15.027], [3.372, 7.664, 19.156], [8.892, 4.184, 18.639], [10.18, 7.285, 13.355], [8.003, 4.127, 22.41], [3.952, 2.618, 15.442], [6.534, 0.752, 20.998], [2.074, 6.191, 19.697], [7.483, 5.459, 18.004], [6.764, 2.566, 22.893], [9.395, 5.86, 22.422], [3.92, 0.754, 21.049], [4.122, 5.842, 22.934], [10.505, 9.554, 16.94], [2.796, 0.95, 22.696], [1.971, 4.474, 17.48], [7.653, 7.624, 14.27], [4.712, 0.838, 13.753], [8.107, 5.743, 15.501], [4.337, 9.235, 15.026], [8.118, 3.338, 12.558], [8.818, 9.372, 12.589], [1.385, 8.916, 13.736], [5.364, 4.089, 17.012], [8.257, 1.984, 15.922], [4.784, 7.677, 13.522], [7.188, 3.756, 14.925], [6.857, 9.342, 15.736], [9.23, 2.3, 18.116], [6.656, 1.769, 18.476], [9.317, 4.899, 13.709], [1.746, 2.704, 15.693]]}, "run_times": ["melt and quench of 2 cells with the learned potential PET-MAD, 64 runs (160 atoms): 1,913 to 5,039 s each on 4 vCPUs (AMD EPYC, Intel Xeon).", "r²SCAN relaxation, 128 runs (160 atoms): 140 to 830 s each on 16 vCPUs (AMD EPYC, Intel Xeon).", "HSE06 single point, 4 runs (160 atoms): 437 to 638 s each on 16 vCPUs (AMD EPYC)."]}